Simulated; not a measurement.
{"formula": "Zr3NiIr2Zn2Ga", "space_group": "Amm2", "property": "Mössbauer parameters", "of": {"nucleus": "193Ir"}, "method": {"name": "r²SCAN", "program": "dft", "known_error": "These runs use's own PAW data, which differ from the ground state's."}, "notes": ["Spin–orbit coupling is left out, which can move the gradients at and beside Ir. In our tests it moved some heavy elements' by next to nothing, and Bi's in Bi₂Se₃ by over half."], "structure": {"cell": {"a": 3.344, "b": 12.45, "c": 7.151}, "sites": [["Zr", "2a", 0, 0, 0], ["Zr", "4d", 0, 0.2006, 0.4042], ["Ni", "2a", 0, 0, 0.5987], ["Ir", "4e", 0.5, 0.1656, 0.1039], ["Zn", "4e", 0.5, 0.1272, 0.7299], ["Ga", "2b", 0.5, 0, 0.3524]], "relaxed_in": "r²SCAN", "starting_structure": "a calculated one from the Open Quantum Materials Database"}, "values": {"sites": {"Ir": {"isomer_shift_mm_per_s": 1.92, "quadrupole_splitting_mm_per_s": 5.19, "Vzz_1e21_V_per_m2": 33.6, "asymmetry": 0.09, "Vzz_axis": "along a"}}}, "ground_state": {"method": "r²SCAN", "program": "dft", "energy_above_hull_meV_per_atom": 51, "magnetic_order": "none"}, "notes_on_the_results": {"notes": ["The parameters are for atoms at rest. Velocities are for the γ ray of 73 keV. The splitting has the sign of eQVzz, for the ground level's tabulated quadrupole moment Q of +751 mb (Stone, IAEA, INDC(NDS)-0833, 2021).", "By Löwdin's projections in the DFT code, Ir's d orbitals hold 8.08 electrons, and dxy + dx²−y² − (dxz + dyz)/2 − dz² is +0.05, with z along the axis of Vzz. These counts move charge from anions to cations, so they compare only between sites with like neighbours, and to about 0.03 electron. A positive imbalance makes Vzz more positive, but uneven p orbitals, which aren't counted, often outweigh it.", "The isomer shift is against Ir metal, from the density at the nucleus by a straight line that is fitted to the measured shifts of 7 sites. So few sites make the known error itself unsure, and five of them are complex ions, which we calculated in salts of our own choice."]}, "run_times": {"this_property": ["r²SCAN single point with electric field gradients (9 atoms, 2,688 k-points): 2.0 min on 4 vCPUs (Intel Xeon).", "r²SCAN single point with electric field gradients on a coarser k-mesh as a check (9 atoms, 1,344 k-points): 2.5 min on 4 vCPUs (Intel Xeon).", "r²SCAN single point (9 atoms, 600 k-points): 59 s on 4 vCPUs (AMD EPYC).", "Together these used 22 vCPU-minutes."]}}